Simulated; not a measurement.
{"material": "amorphous SiO₂/largely crystalline HfO₂ with an oxide layer of 75% Mo and 25% Tc", "family": "dipole layers between amorphous silica and largely crystalline hafnia", "design": {"dopant": "Tc", "codopant": "Mo", "share": 75}, "added_cations_1e14_per_cm2": {"Mo": 5.44, "Tc": 1.81}, "method": "Learned potentials made this structure. NEP89 quenched the two films, and PET-MAD relaxed them, and then, with every mass set to 25 u, melted the middle of the stack at 5000 K, held it at 3200 K for 4.5 ps, cooled it to 1400 K in 9 ps and then to 100 K, and relaxed it. r²SCAN at 500 eV (PAW, Γ point, dipole correction) then relaxed it for up to 12 steps, towards 0.12 eV/Å. Atoms tagged 0 stayed where the potentials put them, and those tagged 2 moved as one body. The undoped stacks' and crystalline oxides' values were calculated beforehand in the DFT code, with the same PAW files. A threshold shift is the vacuum step of a blank, which is the same stack with a layer of HfO₂, less this stack's. In trials with Tc alone, no chain of bonds joined the silica to the hafnia in 8 of 11 cells. The shift of such a cell is that of two separate faces with the oxide between them, and not of a bonded gate stack.", "check_against_measurements": "This method missed its check: for six elements, differences between mean shifts were 0.32 V off, where 0.25 was allowed and predicting no change gives 0.44. That supports a large change's direction, and not its size. The other quantities are unchecked. No measured shift was compared for Mo. No measured shift was compared for Tc.", "limits": "There is no silicon channel, gate metal or fixed charge, and the layer was put at the interface by hand. The potentials have no explicit long-range electrostatics. PET-MAD's energies favour large dipoles more than r²SCAN's do, so it probably exaggerates differences between layers. The slab's free faces can set its gap. The melt's height is fixed by an assumed volume for each oxide, which the added thickness mostly repeats.", "note": "This is one small glass. Its step scatters from glass to glass by 0.6 to 1.2 V, depending on the layer, so only the mean of many is a prediction. A state's shares are as the DFT code divides it among the atoms, and another division would give other shares.", "zero_of_the_shifts": "The blank only adds HfO₂ to HfO₂, which should shift nothing, yet its vacuum step lies 0.26 ± 0.05 V from that of the stack with no layer, for an unknown cause. So the zero of these shifts is unsure by about that much, and those from the blank were mostly more negative than the measured ones.", "r2SCAN": {"vacuum_step_hafnia_less_silica_eV": -2.157, "slab_gap_eV": 0.624, "highest_filled_state_shares": {"O": 0.96, "Si": 0.02, "Hf": 0.02, "Mo": 0.01, "Tc": 0.0}, "lowest_empty_state_shares": {"O": 0.47, "Si": 0.0, "Hf": 0.04, "Mo": 0.0, "Tc": 0.49}, "threshold_shift_V": 1.423, "largest_force_left_eV_per_angstrom": 0.111, "dopants": {"Mo": {"effective_coordination_number": 4.08, "oxygen_bond_angstrom": 1.791, "share_of_its_oxygens_on_Si": 0.24, "share_of_its_oxygens_on_Hf": 0.44}, "Tc": {"effective_coordination_number": 5.31, "oxygen_bond_angstrom": 1.839, "share_of_its_oxygens_on_Si": 0.0, "share_of_its_oxygens_on_Hf": 0.92}}, "Si_O_Si_bridges": 44, "oxygens_on_one_Si": 8, "O_O_bonds": 0}, "structure_from_the_learned_potentials": {"cell_angstrom": [10.5, 10.5, 31.0], "elements": "O O Si O O O O O O O Si O O O Si Si O O Si Si O O Si Si O O Si O Si Si O Si Si Si Si Si O Si Si O Si O Si O O O O O Si O O O O O O Si O O O O O O O Si O O Si O O O O O O Hf Hf Hf O O O Hf O O O O O Hf O O O Hf Hf Hf O O O Hf O O O O O Hf O O O O O O O Hf O O O O Hf O Hf O O Hf Hf O O O Hf O O O O O Hf O Hf Hf Hf Hf O Hf O O O Hf O Hf O O O O O O O O O Mo Mo O O O Tc O O O O O O O O Tc O Mo Mo O O Mo Mo O O", "tags": "101000101101001011110110100000111000111111111010111100001000001000010111221122212111221111121222212112122121221211111212211122222221111211122221111111111111111111111111111111111", "positions_angstrom": [[8.438, 8.931, 9.987], [10.096, 2.97, 6.026], [2.354, 0.167, 11.024], [10.276, 7.886, 8.15], [8.275, 9.634, 7.506], [0.673, 5.413, 7.268], [9.779, 1.97, 10.546], [6.567, 9.819, 5.361], [0.385, 4.198, 10.73], [1.246, 0.679, 12.04], [7.968, 6.648, 6.375], [4.782, 3.205, 14.982], [10.433, 0.871, 7.571], [6.603, 4.826, 8.367], [5.538, 6.111, 12.371], [10.237, 1.318, 6.016], [2.979, 2.976, 13.192], [5.451, 1.906, 12.682], [6.71, 2.114, 11.675], [1.715, 5.048, 10.616], [8.426, 7.992, 5.519], [3.317, 1.434, 10.689], [4.307, 2.202, 13.794], [3.906, 7.888, 7.925], [1.346, 6.321, 9.692], [9.047, 0.356, 5.392], [1.273, 0.52, 8.402], [5.052, 3.951, 6.546], [8.095, 9.594, 5.893], [8.754, 8.41, 8.458], [6.218, 3.1, 10.463], [4.456, 8.558, 10.97], [3.072, 2.558, 9.556], [2.573, 0.771, 5.862], [4.541, 2.48, 6.996], [5.128, 10.182, 6.026], [3.325, 9.534, 11.603], [10.332, 1.45, 12.012], [7.401, 9.606, 11.125], [6.47, 6.21, 13.683], [6.807, 4.539, 9.982], [4.546, 7.339, 12.022], [2.981, 4.611, 13.277], [2.898, 4.102, 10.001], [2.147, 5.386, 12.131], [2.347, 10.496, 7.298], [4.06, 0.827, 14.627], [4.578, 6.407, 7.776], [9.633, 3.519, 10.03], [8.372, 4.47, 10.365], [6.175, 5.697, 10.933], [9.34, 0.388, 12.663], [7.896, 7.128, 7.944], [5.435, 1.147, 6.708], [3.135, 2.264, 6.2], [9.962, 4.317, 6.988], [7.215, 0.722, 11.009], [4.354, 2.448, 8.603], [2.32, 7.533, 7.686], [6.473, 6.124, 6.018], [8.878, 5.3, 6.265], [1.109, 0.936, 5.181], [3.95, 8.285, 9.467], [0.96, 6.769, 8.162], [9.624, 3.639, 8.435], [4.681, 8.892, 6.912], [5.628, 5.337, 7.169], [1.722, 2.061, 8.808], [3.78, 10.468, 5.102], [6.309, 1.691, 16.748], [2.642, 5.26, 14.716], [1.466, 10.126, 9.721], [5.675, 5.708, 23.887], [6.93, 2.206, 25.468], [5.897, 4.812, 15.068], [0.456, 2.207, 21.789], [8.398, 5.71, 24.074], [5.676, 2.207, 23.886], [5.638, 0.458, 25.843], [3.309, 7.527, 19.966], [5.636, 7.463, 25.843], [9.286, 4.366, 17.907], [4.528, 0.499, 22.288], [9.442, 3.581, 22.339], [0.383, 3.959, 25.835], [9.514, 7.459, 24.361], [2.679, 5.774, 20.697], [9.524, 2.437, 20.318], [4.436, 3.771, 21.975], [5.782, 2.106, 21.712], [8.1, 2.748, 16.624], [6.932, 9.205, 25.468], [7.142, 2.534, 20.112], [3.15, 2.209, 24.083], [5.678, 9.204, 23.885], [9.513, 3.959, 24.36], [0.384, 0.458, 25.836], [0.402, 6.46, 19.353], [8.4, 9.208, 24.075], [1.31, 4.073, 21.707], [7.045, 3.953, 22.193], [4.262, 7.461, 24.373], [5.935, 9.086, 10.712], [8.079, 7.457, 25.891], [2.825, 3.959, 25.895], [4.506, 7.44, 22.261], [5.637, 3.961, 25.844], [2.96, 7.06, 18.023], [8.077, 3.959, 25.887], [1.675, 9.208, 25.468], [2.914, 7.887, 15.422], [0.383, 7.458, 25.836], [6.798, 4.42, 16.951], [7.06, 7.616, 21.746], [8.384, 0.635, 19.644], [9.36, 5.211, 20.578], [3.082, 3.815, 20.373], [0.426, 5.703, 23.879], [4.317, 4.221, 18.914], [1.676, 5.706, 25.467], [6.932, 5.709, 25.468], [9.882, 7.457, 22.23], [6.982, 5.071, 20.021], [2.04, 2.026, 20.487], [9.513, 0.46, 24.362], [3.148, 9.211, 24.082], [2.824, 0.459, 25.898], [3.148, 5.71, 24.081], [0.423, 2.207, 23.881], [8.079, 0.457, 25.89], [4.264, 0.46, 24.374], [9.828, 0.537, 22.318], [5.758, 5.389, 18.378], [0.176, 9.235, 21.683], [5.831, 9.18, 21.824], [4.264, 3.961, 24.371], [9.829, 9.857, 20.023], [5.977, 6.019, 21.702], [4.588, 5.747, 16.422], [0.425, 9.204, 23.88], [8.396, 2.208, 24.074], [1.677, 2.208, 25.467], [2.822, 7.459, 25.896], [0.719, 6.04, 21.476], [4.777, 9.868, 17.072], [2.459, 10.257, 19.136], [6.294, 7.261, 17.572], [3.492, 1.777, 17.366], [8.405, 1.062, 15.075], [7.29, 9.179, 15.5], [4.416, 1.702, 20.14], [9.367, 5.253, 13.419], [1.01, 5.896, 16.606], [0.33, 5.174, 18.128], [4.674, 0.968, 16.451], [7.26, 9.774, 18.608], [8.927, 7.903, 17.368], [7.412, 3.592, 14.703], [8.316, 3.834, 20.86], [1.955, 0.037, 21.792], [6.946, 0.317, 21.313], [4.327, 9.335, 20.414], [4.576, 4.917, 12.988], [1.673, 7.956, 21.151], [8.799, 1.503, 17.953], [9.744, 3.388, 15.479], [1.474, 4.026, 18.763], [3.145, 0.421, 20.499], [9.912, 9.228, 14.744], [9.108, 3.645, 13.802], [8.563, 10.039, 14.175], [7.648, 9.14, 12.67], [5.1, 6.655, 19.94], [2.855, 6.448, 16.244], [7.396, 8.6, 17.233], [7.957, 2.818, 12.434], [0.02, 2.727, 12.986]]}, "structure_after_r2SCAN": {"cell_angstrom": [10.5, 10.5, 31.0], "elements": "O O Si O O O O O O O Si O O O Si Si O O Si Si O O Si Si O O Si O Si Si O Si Si Si Si Si O Si Si O Si O Si O O O O O Si O O O O O O Si O O O O O O O Si O O Si O O O O O O Hf Hf Hf O O O Hf O O O O O Hf O O O Hf Hf Hf O O O Hf O O O O O Hf O O O O O O O Hf O O O O Hf O Hf O O Hf Hf O O O Hf O O O O O Hf O Hf Hf Hf Hf O Hf O O O Hf O Hf O O O O O O O O O Mo Mo O O O Tc O O O O O O O O Tc O Mo Mo O O Mo Mo O O", "tags": "101000101101001011110110100000111000111111111010111100001000001000010111221122212111221111121222212112122121221211111212211122222221111211122221111111111111111111111111111111111", "positions_angstrom": [[8.418, 8.921, 9.987], [10.096, 2.97, 6.026], [2.326, 0.172, 11.019], [10.276, 7.886, 8.15], [8.275, 9.634, 7.506], [0.673, 5.413, 7.268], [9.742, 1.969, 10.573], [6.567, 9.819, 5.361], [0.372, 4.174, 10.736], [1.23, 0.701, 12.044], [7.968, 6.648, 6.375], [4.605, 3.134, 14.883], [10.433, 0.871, 7.571], [6.603, 4.826, 8.367], [5.487, 6.131, 12.364], [10.237, 1.318, 6.016], [2.912, 2.968, 12.999], [5.406, 1.893, 12.619], [6.682, 2.104, 11.637], [1.686, 5.041, 10.577], [8.426, 7.992, 5.519], [3.303, 1.424, 10.676], [4.195, 2.164, 13.651], [3.906, 7.888, 7.925], [1.316, 6.319, 9.686], [9.047, 0.356, 5.392], [1.273, 0.52, 8.402], [5.052, 3.951, 6.546], [8.095, 9.594, 5.893], [8.754, 8.41, 8.458], [6.207, 3.083, 10.425], [4.42, 8.579, 10.954], [3.066, 2.554, 9.544], [2.573, 0.771, 5.862], [4.541, 2.48, 6.996], [5.128, 10.182, 6.026], [3.297, 9.545, 11.61], [10.298, 1.434, 12.03], [7.362, 9.601, 11.08], [6.407, 6.202, 13.682], [6.792, 4.532, 9.972], [4.524, 7.364, 12.006], [2.868, 4.581, 13.197], [2.886, 4.1, 9.995], [2.11, 5.442, 12.078], [2.347, 10.496, 7.298], [3.887, 0.752, 14.407], [4.578, 6.407, 7.776], [9.613, 3.514, 10.026], [8.354, 4.468, 10.372], [6.113, 5.646, 10.952], [9.326, 0.35, 12.68], [7.896, 7.128, 7.944], [5.435, 1.147, 6.708], [3.135, 2.264, 6.2], [9.962, 4.317, 6.988], [7.216, 0.718, 10.995], [4.354, 2.448, 8.603], [2.32, 7.533, 7.686], [6.473, 6.124, 6.018], [8.878, 5.3, 6.265], [1.109, 0.936, 5.181], [3.91, 8.286, 9.466], [0.96, 6.769, 8.162], [9.624, 3.639, 8.435], [4.681, 8.892, 6.912], [5.628, 5.337, 7.169], [1.713, 2.061, 8.808], [3.78, 10.468, 5.102], [6.045, 1.524, 16.575], [2.345, 5.082, 14.646], [1.441, 10.13, 9.726], [5.124, 5.669, 23.707], [6.379, 2.167, 25.288], [5.693, 4.78, 14.975], [-0.09, 2.192, 21.603], [7.847, 5.671, 23.894], [5.125, 2.168, 23.706], [5.087, 0.418, 25.663], [2.832, 7.446, 19.791], [5.085, 7.424, 25.663], [8.851, 4.28, 17.852], [3.966, 0.466, 22.098], [8.856, 3.48, 22.177], [-0.168, 3.92, 25.655], [8.963, 7.419, 24.182], [2.213, 5.718, 20.573], [9.059, 2.555, 20.063], [3.921, 3.746, 21.814], [5.285, 2.08, 21.551], [7.79, 2.675, 16.522], [6.381, 9.166, 25.288], [6.649, 2.436, 20.006], [2.599, 2.17, 23.903], [5.128, 9.164, 23.705], [8.962, 3.919, 24.18], [-0.167, 0.419, 25.656], [0.002, 6.28, 19.163], [7.849, 9.168, 23.895], [0.727, 4.054, 21.497], [6.506, 3.943, 22.018], [3.711, 7.422, 24.193], [5.892, 9.114, 10.669], [7.529, 7.417, 25.712], [2.274, 3.919, 25.715], [3.974, 7.399, 22.072], [5.086, 3.922, 25.664], [2.561, 6.975, 17.859], [7.526, 3.919, 25.707], [1.124, 9.168, 25.288], [2.543, 7.758, 15.205], [-0.168, 7.419, 25.656], [6.401, 4.27, 16.928], [6.544, 7.515, 21.636], [7.869, 0.565, 19.54], [8.845, 5.244, 20.54], [2.595, 3.771, 20.178], [-0.125, 5.663, 23.699], [3.865, 4.177, 18.778], [1.125, 5.667, 25.287], [6.381, 5.669, 25.288], [9.373, 7.428, 22.05], [6.517, 4.994, 19.848], [1.559, 1.98, 20.394], [8.962, 0.42, 24.182], [2.597, 9.172, 23.903], [2.273, 0.42, 25.718], [2.598, 5.671, 23.901], [-0.128, 2.167, 23.701], [7.528, 0.418, 25.71], [3.713, 0.42, 24.194], [9.286, 0.522, 22.104], [5.281, 5.366, 18.15], [-0.322, 9.188, 21.5], [5.351, 9.091, 21.666], [3.714, 3.922, 24.191], [9.328, 9.787, 19.859], [5.437, 5.934, 21.535], [4.248, 5.695, 16.276], [-0.126, 9.164, 23.701], [7.845, 2.168, 23.894], [1.126, 2.169, 25.287], [2.271, 7.419, 25.716], [0.224, 6.025, 21.306], [4.606, 9.625, 16.789], [2.018, 10.232, 19.008], [6.064, 7.148, 17.364], [3.243, 1.487, 17.181], [8.209, 1.085, 14.992], [7.019, 9.244, 15.387], [3.905, 1.668, 19.975], [9.319, 5.21, 13.444], [0.607, 5.842, 16.415], [-0.064, 5.041, 17.907], [4.45, 0.76, 16.239], [6.709, 9.741, 18.583], [8.565, 8.143, 17.319], [7.25, 3.632, 14.66], [7.807, 3.839, 20.674], [1.456, -0.027, 21.647], [6.413, 0.271, 21.252], [3.83, 9.286, 20.268], [4.466, 4.989, 13.055], [1.156, 7.923, 20.927], [8.393, 1.397, 17.883], [9.546, 3.346, 15.538], [1.101, 3.899, 18.514], [2.683, 0.369, 20.404], [9.682, 9.18, 14.823], [9.017, 3.61, 13.816], [8.42, 10.03, 14.134], [7.57, 9.129, 12.634], [4.651, 6.62, 19.754], [2.478, 6.348, 16.071], [6.977, 8.656, 17.111], [7.897, 2.813, 12.439], [-0.048, 2.704, 13.033]]}, "run_times": ["melt and quench of 2 cells with the learned potential PET-MAD, 64 runs (177 atoms): 2,484 to 8,202 s each on 4 vCPUs (AMD EPYC, Intel Xeon).", "r²SCAN relaxation, 128 runs (177 atoms): 149 to 1,150 s each on 16 vCPUs (AMD EPYC, Intel Xeon).", "HSE06 single point, 4 runs (177 atoms): 838 to 1,922 s each on 16 vCPUs (AMD EPYC, Intel Xeon)."]}